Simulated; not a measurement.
{"material": "amorphous SiO₂/largely crystalline HfO₂ with an oxide layer of Lu", "family": "dipole layers between amorphous silica and largely crystalline hafnia", "design": {"dopant": "Lu", "codopant": null, "share": 50}, "added_cations_1e14_per_cm2": {"Lu": 7.26}, "method": "Learned potentials made this structure. NEP89 quenched the two films, and PET-MAD relaxed them, and then, with every mass set to 25 u, melted the middle of the stack at 5000 K, held it at 3200 K for 4.5 ps, cooled it to 1400 K in 9 ps and then to 100 K, and relaxed it. r²SCAN at 500 eV (PAW, Γ point, dipole correction) then relaxed it for up to 12 steps, towards 0.12 eV/Å. Atoms tagged 0 stayed where the potentials put them, and those tagged 2 moved as one body. The undoped stacks' and crystalline oxides' values were calculated beforehand in the DFT code, with the same PAW files. A threshold shift is the vacuum step of a blank, which is the same stack with a layer of HfO₂, less this stack's.", "check_against_measurements": "This method missed its check: for six elements, differences between mean shifts were 0.32 V off, where 0.25 was allowed and predicting no change gives 0.44. That supports a large change's direction, and not its size. The other quantities are unchecked. No measured shift was compared for Lu.", "limits": "There is no silicon channel, gate metal or fixed charge, and the layer was put at the interface by hand. The potentials have no explicit long-range electrostatics. PET-MAD's energies favour large dipoles more than r²SCAN's do, so it probably exaggerates differences between layers. The slab's free faces can set its gap. The melt's height is fixed by an assumed volume for each oxide, which the added thickness mostly repeats.", "note": "This is one small glass. Its step scatters from glass to glass by 0.6 to 1.2 V, depending on the layer, so only the mean of many is a prediction. A state's shares are as the DFT code divides it among the atoms, and another division would give other shares.", "zero_of_the_shifts": "The blank only adds HfO₂ to HfO₂, which should shift nothing, yet its vacuum step lies 0.26 ± 0.05 V from that of the stack with no layer, for an unknown cause. So the zero of these shifts is unsure by about that much, and those from the blank were mostly more negative than the measured ones. This layer's mean shift is negative from the blank and positive from the stack with no layer, so the calculation doesn't show which way it moves a threshold.", "threshold_shift_of_all_cells_V": {"mean": -0.252, "standard_error": 0.076, "cells": 128, "mean_from_the_stack_with_no_layer": 0.013}, "r2SCAN": {"vacuum_step_hafnia_less_silica_eV": -1.482, "slab_gap_eV": 3.739, "highest_filled_state_shares": {"Si": 0.01, "O": 0.76, "Hf": 0.0, "Lu": 0.22}, "lowest_empty_state_shares": {"Si": 0.0, "O": 0.42, "Hf": 0.58, "Lu": 0.01}, "threshold_shift_V": 0.009, "largest_force_left_eV_per_angstrom": 0.309, "dopants": {"Lu": {"effective_coordination_number": 4.8, "oxygen_bond_angstrom": 2.17, "share_of_its_oxygens_on_Si": 0.45, "share_of_its_oxygens_on_Hf": 0.55}}, "Si_O_Si_bridges": 41, "oxygens_on_one_Si": 14, "O_O_bonds": 0}, "structure_from_the_learned_potentials": {"cell_angstrom": [10.5, 10.5, 29.0], "elements": "Si Si O O O O O Si O O Si O O O Si O O O Si O O Si Si O O O O Si O O O O Si O Si O Si O Si O O O O O Si O Si Si Si O O Si Si O O O O O O Si O O O O O Si O Si Si O Si O O O O Hf O Hf Hf Hf O O O O O O Hf Hf Hf O O O Hf Hf Hf O O O O O Hf O O O O Hf Hf O O Hf O Hf O O O Hf Hf O O O Hf Hf O O Hf O Hf Hf O Hf O Hf O O O O O O O O O O O O O O Lu Lu Lu O O Lu Lu O O O O O O Lu Lu O Lu O", "tags": "00011101010000001100100100011011000111101101111110000000010110110001011022212212211211211212211211212222111122221212121212111122212211111111222211111111111111111111", "positions_angstrom": [[7.484, 8.54, 6.198], [7.099, 0.85, 6.187], [1.597, 6.34, 5.856], [5.306, 0.599, 12.071], [2.322, 7.267, 12.59], [7.321, 9.434, 11.871], [4.735, 9.194, 8.865], [8.961, 7.393, 14.42], [6.748, 2.186, 5.32], [7.675, 6.666, 13.67], [2.865, 2.581, 6.323], [6.34, 3.605, 7.431], [8.898, 7.745, 6.245], [1.711, 3.65, 5.886], [1.023, 4.974, 6.497], [5.766, 0.5, 7.086], [8.656, 8.944, 14.694], [8.445, 3.837, 12.673], [5.43, 6.338, 5.962], [4.28, 2.982, 5.683], [7.688, 1.386, 11.888], [6.027, 9.98, 8.337], [9.657, 0.68, 8.017], [10.079, 2.257, 11.474], [5.428, 6.012, 7.577], [2.886, 7.628, 7.813], [1.308, 4.886, 8.099], [1.364, 7.006, 13.89], [1.298, 6.437, 10.373], [9.919, 5.189, 6.306], [6.596, 0.279, 9.639], [1.735, 8.127, 15.001], [6.574, 5.019, 8.213], [10.076, 2.051, 8.811], [5.82, 3.424, 5.89], [1.625, 3.073, 10.125], [6.688, 0.287, 11.238], [5.518, 3.198, 11.632], [2.23, 8.509, 16.477], [6.456, 7.503, 5.532], [3.794, 1.76, 10.348], [10.0, 4.512, 9.893], [7.07, 8.876, 7.746], [1.642, 5.574, 14.589], [5.216, 4.556, 10.816], [6.528, 4.804, 9.819], [8.868, 2.323, 12.58], [4.428, 1.973, 11.839], [1.665, 7.826, 11.16], [3.097, 2.569, 7.922], [2.08, 8.963, 5.726], [1.762, 10.338, 6.557], [2.645, 7.499, 6.208], [8.332, 1.097, 7.206], [2.472, 10.2, 8.001], [7.482, 9.965, 5.386], [10.321, 6.966, 8.256], [2.75, 8.61, 10.253], [4.007, 6.961, 5.518], [0.43, 5.739, 9.229], [3.468, 2.433, 13.007], [2.395, 1.121, 5.802], [9.392, 10.026, 9.06], [3.916, 4.335, 9.875], [0.201, 0.15, 6.886], [9.241, 6.435, 7.135], [7.943, 5.784, 7.826], [0.027, 2.941, 10.074], [3.154, 8.936, 8.734], [0.487, 8.817, 11.501], [3.08, 2.944, 9.491], [5.884, 4.93, 5.234], [5.569, 4.158, 21.75], [5.572, 7.658, 21.743], [8.097, 0.664, 21.944], [0.699, 0.025, 18.781], [8.094, 7.662, 21.941], [4.313, 0.658, 23.327], [4.435, 0.488, 19.753], [9.563, 4.16, 23.339], [2.843, 7.655, 21.934], [9.914, 1.38, 19.496], [3.109, 4.494, 17.927], [0.322, 0.671, 21.746], [9.305, 9.617, 18.445], [9.026, 4.453, 19.343], [4.314, 4.156, 23.332], [5.865, 2.167, 17.112], [0.438, 4.47, 19.451], [5.603, 2.41, 23.707], [4.634, 2.575, 19.224], [0.318, 4.158, 21.756], [9.563, 7.661, 23.328], [6.164, 7.721, 19.454], [7.198, 4.146, 19.405], [3.163, 2.404, 23.762], [1.497, 3.243, 15.563], [6.224, 4.19, 17.642], [0.354, 9.413, 23.69], [5.705, 8.822, 14.546], [1.731, 9.409, 22.223], [0.321, 7.657, 21.745], [2.847, 0.661, 21.936], [3.164, 9.406, 23.748], [6.78, 5.892, 20.204], [8.156, 0.662, 19.243], [3.632, 4.24, 19.815], [8.792, 6.87, 10.564], [8.413, 5.916, 23.76], [9.566, 0.662, 23.33], [5.574, 0.668, 21.748], [1.727, 2.408, 22.236], [0.265, 6.102, 18.071], [5.602, 9.409, 23.694], [2.708, 0.703, 18.88], [6.979, 5.91, 22.232], [0.353, 4.912, 16.194], [8.094, 4.161, 21.953], [1.946, 5.818, 20.139], [3.164, 5.911, 23.758], [2.766, 7.609, 19.405], [6.982, 9.413, 22.231], [7.117, 2.27, 20.128], [0.446, 3.522, 17.733], [5.27, 9.531, 16.347], [5.608, 7.86, 17.404], [4.312, 7.655, 23.322], [1.726, 5.905, 22.235], [8.416, 9.412, 23.759], [9.57, 7.692, 17.703], [0.353, 5.913, 23.706], [6.979, 2.412, 22.238], [4.423, 6.247, 19.393], [9.019, 1.511, 14.02], [4.192, 2.65, 16.163], [6.252, 0.74, 15.622], [5.546, 0.377, 18.074], [1.613, 9.121, 20.072], [4.298, 8.935, 19.635], [7.93, 1.766, 17.511], [8.415, 2.411, 23.766], [5.602, 5.91, 23.699], [0.355, 2.408, 23.709], [2.843, 4.157, 21.95], [6.943, 9.545, 20.081], [7.876, 7.313, 18.456], [5.524, 6.895, 13.703], [7.381, 10.383, 13.97], [2.344, 2.42, 17.444], [0.769, 0.963, 17.028], [10.28, 7.077, 13.493], [3.227, 3.795, 14.566], [7.882, 5.554, 11.712], [9.467, 6.804, 15.877], [9.29, 4.048, 15.663], [2.936, 7.295, 17.345], [3.322, 9.688, 16.331], [5.488, 5.788, 11.842], [0.976, 8.802, 17.456], [9.67, 2.07, 16.122], [9.124, 8.832, 10.678], [4.583, 5.576, 14.99], [4.649, 5.806, 17.121], [1.944, 3.063, 19.943]]}, "structure_after_r2SCAN": {"cell_angstrom": [10.5, 10.5, 29.0], "elements": "Si Si O O O O O Si O O Si O O O Si O O O Si O O Si Si O O O O Si O O O O Si O Si O Si O Si O O O O O Si O Si Si Si O O Si Si O O O O O O Si O O O O O Si O Si Si O Si O O O O Hf O Hf Hf Hf O O O O O O Hf Hf Hf O O O Hf Hf Hf O O O O O Hf O O O O Hf Hf O O Hf O Hf O O O Hf Hf O O O Hf Hf O O Hf O Hf Hf O Hf O Hf O O O O O O O O O O O O O O Lu Lu Lu O O Lu Lu O O O O O O Lu Lu O Lu O", "tags": "00011101010000001100100100011011000111101101111110000000010110110001011022212212211211211212211211212222111122221212121212111122212211111111222211111111111111111111", "positions_angstrom": [[7.484, 8.54, 6.198], [7.099, 0.85, 6.187], [1.597, 6.34, 5.856], [5.474, 0.83, 12.105], [2.158, 7.228, 12.615], [7.488, 9.831, 11.847], [4.735, 9.194, 8.865], [8.656, 7.4, 14.333], [6.748, 2.186, 5.32], [7.369, 6.7, 13.588], [2.865, 2.581, 6.323], [6.34, 3.605, 7.431], [8.898, 7.745, 6.245], [1.711, 3.65, 5.886], [1.023, 4.974, 6.497], [5.766, 0.5, 7.086], [8.337, 8.927, 14.718], [8.562, 4.007, 12.668], [5.43, 6.338, 5.962], [4.28, 2.982, 5.683], [7.676, 1.927, 11.321], [6.027, 9.98, 8.337], [9.657, 0.68, 8.017], [10.154, 2.307, 11.523], [5.428, 6.012, 7.577], [2.886, 7.628, 7.813], [1.308, 4.886, 8.099], [1.024, 6.998, 13.785], [1.284, 6.432, 10.364], [9.919, 5.189, 6.306], [6.562, 0.343, 9.576], [1.24, 8.151, 14.9], [6.574, 5.019, 8.213], [10.076, 2.051, 8.811], [5.82, 3.424, 5.89], [1.643, 3.05, 10.128], [6.798, 0.608, 11.122], [5.299, 3.463, 11.796], [1.88, 8.44, 16.329], [6.456, 7.503, 5.532], [3.899, 1.836, 10.323], [10.006, 4.51, 9.876], [7.07, 8.876, 7.746], [1.249, 5.554, 14.473], [5.102, 4.686, 10.754], [6.485, 4.77, 9.815], [8.786, 2.459, 12.435], [4.4, 2.069, 11.86], [1.657, 7.822, 11.134], [3.097, 2.569, 7.922], [2.08, 8.963, 5.726], [1.762, 10.338, 6.557], [2.645, 7.499, 6.208], [8.332, 1.097, 7.206], [2.472, 10.2, 8.001], [7.482, 9.965, 5.386], [10.321, 6.966, 8.256], [2.795, 8.57, 10.265], [4.007, 6.961, 5.518], [0.427, 5.731, 9.213], [3.289, 2.285, 12.962], [2.395, 1.121, 5.802], [9.388, 10.026, 9.05], [3.856, 4.399, 9.778], [0.201, 0.15, 6.886], [9.241, 6.435, 7.135], [7.943, 5.784, 7.826], [0.039, 2.94, 10.076], [3.154, 8.936, 8.734], [0.526, 8.866, 11.448], [3.085, 2.962, 9.47], [5.884, 4.93, 5.234], [5.176, 4.041, 21.54], [5.179, 7.541, 21.534], [7.704, 0.548, 21.734], [0.309, -0.032, 18.683], [7.701, 7.546, 21.731], [3.92, 0.541, 23.118], [4.05, 0.351, 19.57], [9.17, 4.043, 23.13], [2.45, 7.538, 21.725], [9.483, 1.324, 19.324], [2.724, 4.398, 17.716], [-0.071, 0.554, 21.536], [8.959, 9.519, 18.294], [8.657, 4.377, 19.158], [3.921, 4.039, 23.123], [5.449, 2.1, 16.981], [0.065, 4.349, 19.269], [5.21, 2.293, 23.497], [4.24, 2.462, 18.968], [-0.074, 4.041, 21.546], [9.17, 7.544, 23.118], [5.739, 7.605, 19.259], [6.838, 4.049, 19.211], [2.77, 2.287, 23.552], [1.062, 3.136, 15.357], [5.846, 4.118, 17.47], [-0.038, 9.296, 23.48], [5.381, 8.79, 14.381], [1.338, 9.292, 22.013], [-0.072, 7.54, 21.536], [2.454, 0.544, 21.727], [2.771, 9.289, 23.538], [6.361, 5.774, 19.993], [7.749, 0.568, 19.033], [3.258, 4.163, 19.594], [8.677, 6.962, 10.552], [8.02, 5.799, 23.551], [9.173, 0.545, 23.121], [5.181, 0.551, 21.538], [1.334, 2.291, 22.026], [-0.089, 6.012, 17.931], [5.209, 9.292, 23.485], [2.33, 0.6, 18.708], [6.586, 5.794, 22.023], [-0.034, 4.843, 16.045], [7.701, 4.044, 21.743], [1.567, 5.712, 19.935], [2.771, 5.794, 23.549], [2.285, 7.525, 19.116], [6.588, 9.296, 22.022], [6.712, 2.165, 19.92], [0.081, 3.411, 17.551], [4.892, 9.462, 16.195], [5.25, 7.759, 17.197], [3.919, 7.538, 23.113], [1.334, 5.788, 22.025], [8.023, 9.295, 23.549], [9.2, 7.595, 17.584], [-0.04, 5.796, 23.497], [6.586, 2.295, 22.028], [3.992, 6.182, 19.17], [8.636, 1.506, 13.793], [3.804, 2.587, 15.995], [5.832, 0.685, 15.495], [5.183, 0.259, 17.907], [1.222, 9.043, 19.936], [3.861, 8.821, 19.386], [7.542, 1.675, 17.324], [8.022, 2.294, 23.557], [5.21, 5.793, 23.49], [-0.038, 2.291, 23.5], [2.45, 4.04, 21.74], [6.522, 9.431, 19.875], [7.51, 7.216, 18.296], [5.194, 6.846, 13.581], [7.034, 10.345, 13.932], [1.974, 2.299, 17.264], [0.382, 0.821, 16.893], [9.945, 7.135, 13.334], [2.834, 3.712, 14.401], [7.77, 5.609, 11.647], [9.172, 6.725, 15.741], [8.879, 3.993, 15.581], [2.605, 7.156, 17.041], [2.955, 9.63, 16.166], [5.323, 6.024, 11.624], [0.765, 8.64, 17.496], [9.339, 2.011, 15.953], [9.131, 8.905, 10.71], [4.224, 5.473, 14.791], [4.297, 5.699, 16.909], [1.586, 2.951, 19.731]]}, "run_times": ["melt and quench of 2 cells with the learned potential PET-MAD, 64 runs (164 atoms): 2,737 to 4,659 s each on 4 vCPUs (AMD EPYC, Intel Xeon).", "r²SCAN relaxation, 128 runs (164 atoms): 130 to 1,307 s each on 16 vCPUs (AMD EPYC, Intel Xeon).", "HSE06 single point, 4 runs (164 atoms): 473 to 563 s each on 16 vCPUs (AMD EPYC)."]}